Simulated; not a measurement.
{"formula": "Ca2ZrNi9", "space_group": "R-3m", "property": "relaxed structure and formation energy", "method": {"name": "r²SCAN", "program": "dft", "known_error": "On magnetic metals in our tests, it missed measured formation enthalpies by 0.08 eV per atom and volumes by 2% on average. Its competing phases and elements may have used any of our builds. Put on one zero, their energies agreed within 0.13 meV per atom in nine of ten, but about one magnetic run in fifty ended in another state."}, "notes": ["A learned potential took the relaxation's first steps, and DFT finished it. No distortion of lower symmetry was looked for, except any that an order of spins or orbitals brings, so the crystal may be unstable against one.", "The hull is built from a list of measured and predicted phases of these elements, in the same method. Most of those were relaxed by a learned potential and then loosely by DFT, which in a few left the potential's cell as it was.", "In our tests the cohesive energies of 22 transition metals missed by 0.4 eV per atom on average, and a compound carries its elements' errors in proportion.", "The states at the Fermi level are averaged over about 0.1 eV.", "A label such as Ni1 counts that element's sites, in the structure's order.", "Our list of phases has no other structure of this formula, so none was compared."], "caution": "Some of these results are doubtful; see the notes after them.", "values": {"formation_energy_eV_per_atom": -0.175, "energy_above_hull_meV_per_atom": 49, "cohesive_energy_eV_per_atom": 4.49, "band_gap_eV": 0.0, "states_at_fermi_level_per_eV_per_atom": 0.69, "unenhanced_sommerfeld_coefficient_mJ_per_K2_per_mol_of_atoms": 1.63, "density_g_per_cm3": 7.08, "volume_Å3_per_atom": 13.67, "magnetic_order": "ferromagnetic", "kind_of_order_is_decided_in_this_method": false, "net_moment_μB_per_formula_unit": 2.24, "dimensions_of_bonding": 3, "is_polar": false, "nearest_neighbours_Å": {"Ni–Ni": 2.38, "Zr–Ni": 2.79, "Ca–Ni": 2.84}, "neighbours": {"Ca": "12 Ni (6 at 2.84, 3 at 2.86 and 3 at 3.09 Å), 3 Ca at 3.07 Å and 1 Zr at 3.42 Å", "Zr": "18 Ni (6 at 2.79 and 12 at 3.09 Å) and 2 Ca at 3.42 Å", "Ni1": "6 Ni at 2.54 Å and 6 Ca at 2.86 Å [icosahedron]", "Ni2": "9 Ni (6 at 2.38 and 3 at 2.79 Å) and 3 Zr at 2.79 Å", "Ni3": "7 Ni at 2.38 to 2.54 Å, 3 Ca (2 at 2.84 and 1 at 3.09 Å) and 2 Zr at 3.09 Å [icosahedron]"}, "lowest_mixture_of_other_formulas": [{"formula": "Ca5Ni13", "space_group": "R-3m", "share_of_atoms": 0.375, "formation_energy_eV_per_atom": -0.118, "structure_is_from": "our own calculations"}, {"formula": "Zr2Ni7", "space_group": "C2/m", "share_of_atoms": 0.375, "formation_energy_eV_per_atom": -0.402, "structure_is_from": "the Materials Project"}, {"formula": "CaNi3", "space_group": "R-3m", "share_of_atoms": 0.25, "formation_energy_eV_per_atom": -0.115, "structure_is_from": "the Materials Project"}], "energy_above_that_mixture_meV_per_atom": 49}, "structure": {"cell": {"a": 4.836, "c": 24.304}, "sites": [["Ca", "6c", 0, 0, 0.1406], ["Zr", "3a", 0, 0, 0], ["Ni", "3b", 0, 0, 0.5], ["Ni", "6c", 0, 0, 0.3331], ["Ni", "18h", 0.1662, 0.8338, 0.4126]], "relaxed_in": "r²SCAN", "before_relaxation": {"source": "a calculated one from the Alexandria database", "space_group": "R-3m", "cell": {"a": 4.886, "c": 24.538}, "sites": [["Ca", "6c", 0, 0, 0.1406], ["Zr", "3a", 0, 0, 0], ["Ni", "3b", 0, 0, 0.5], ["Ni", "6c", 0, 0, 0.333], ["Ni", "18h", 0.166, 0.834, 0.4131]]}}, "notes_on_the_results": {"notes": ["The formation energy is relative to fcc Ca, ω-Zr (lower in r²SCAN than its usual form) and ferromagnetic fcc Ni.", "The magnetic order is undecided, since the lowest states are too close to rank with confidence. DFT often gives a metal weak moments that the real one lacks, so this one's may not be real."]}, "run_times": {"relaxation_and_ground_state": ["The learned potential PET-OMat, first guess at the structure, which DFT may not use (12 atoms): 9 s on 4 vCPUs (AMD EPYC).", "r²SCAN single point, 9 runs (12 atoms): from 8 s (64 k-points, spin-polarised) to 36 s (256 k-points, spin-polarised, light settings) on 4 vCPUs (AMD EPYC), summing to 2.8 min.", "r²SCAN single point, 5 runs (spin-polarised): from 11 s (12 atoms, 500 k-points) to 39 s (24 atoms, 289 k-points) on 16 vCPUs (AMD EPYC), summing to 1.9 min.", "r²SCAN relaxation, 4 runs: from 9 s (12 atoms, 256 k-points, 6 steps) to 68 s (24 atoms, 289 k-points, spin-polarised, 4 steps) on 16 vCPUs, summing to 1.8 min.", "r²SCAN single point with band energies (12 atoms, 578 k-points, bands at 154 k-points, spin-polarised): 28 s on 16 vCPUs (AMD EPYC).", "Together these used 77 vCPU-minutes."]}}